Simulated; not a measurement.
{"formula": "MgZn7Se8", "space_group": "F-43m", "property": "a dopant's or impurity's charge states, levels and formation energy", "of": {"defect": "Co on Mg's site"}, "series": ["Guests on Mg's site in MgZn7Se8 (F-43m)", "Co on Mg's site in different crystals"], "results": {"r²SCAN": {"method": {"name": "r²SCAN supercell at one k-point, searched from several starting structures in PBEsol, corrected for its size, and set against HSE06's band edges", "program": "VASP 6.6.1 for the supercells and the alignment of the band edges, and our DFT code for the host's permittivities, gap in HSE06 and competing phases, with our own scripts for the search, the relaxations and the size correction", "known_error": "As it's run here, against 45 measured levels of 3d metals on a site (19 in Si or Ge), this method was 0.21 eV off on average, or 17% of the gap (101% at worst), and mostly too high, where guessing mid-gap is 24% off. Any that it didn't find in the gap (8) count as at its edge. That missed our pass mark, since it often mistook the change from one guest to another. As it's run here, 30 levels of 3d metals were 0.19 eV from measured ones on average, or 22% of their mean depth, and mostly too high. Any that it didn't find in the gap (1) count as at its edge. The tests of the method as it's run here weren't blind: the calculation, and our rules for which values count, were refined after results on those cases had been seen, though nothing was fitted to them. With earlier builds and no larger supercell, a blind test passed our mark on 28 levels of Ti to Cu, nearly all in tetrahedral semiconductors, whose depths were 0.18 eV from measured ones on average (21% of the mean depth), though both in gaps of over 3.5 eV were 0.8 eV too high. Formation energies were checked only for 8 interstitial 3d metals in Si, and were 0.43 eV (16%) from measured ones on average, and mostly too low.", "formation_energies": "They are VASP's, all lowered by 0.03 eV, which is our DFT code's difference from it on single points at a charge of 0, each with its own elements. That is because VASP's PAW files here are lighter."}, "values": {"host_band_gap_in_HSE06_eV": 2.5, "stable_charges": [1, 0, -1], "transition_levels": [{"charges": "+1/0", "above_valence_band_eV": 0.11, "below_conduction_band_eV": 2.38}, {"charges": "0/-1", "above_valence_band_eV": 2.35, "below_conduction_band_eV": 0.15}], "formation_energy_with_fermi_level_at_valence_band_top_eV": {"+2": 0.21, "+1": -0.23, "0": -0.12, "-1": 2.23}, "formation_energy_with_fermi_level_in_mid_gap_eV": -0.12, "growth_for_these_energies": {"favours_the_defect": "most", "chemical_potentials_from_elements_at_0_K_eV": {"Co": -0.13, "Mg": -2.42}, "in_equilibrium_with": ["the phases into which the crystal would decompose, in its place", "solid CoSe (structure by analogy)", "solid MgSe from the Materials Project"]}, "unpaired_electrons": {"+1": 4, "0": 3, "-1": 2}}, "bader_charges": {"method": "Bader's partition of r²SCAN's density in our DFT code, on VASP's structures and spins, in units of e. They are usually much smaller than formal charges.", "by_the_cell's_charge": {"+1": {"guest": 0.87, "atom_that_it_replaces": 1.64, "nearest_neighbours": [{"element": "Se", "count": 4, "mean_charge": -0.8, "in_the_perfect_crystal": -1.04}]}, "0": {"guest": 0.84, "atom_that_it_replaces": 1.64, "nearest_neighbours": [{"element": "Se", "count": 4, "mean_charge": -0.84, "in_the_perfect_crystal": -1.04}]}, "−1": {"guest": 0.54, "atom_that_it_replaces": 1.64, "nearest_neighbours": [{"element": "Se", "count": 4, "mean_charge": -0.84, "in_the_perfect_crystal": -1.04}]}}}, "second_code": {"method": "Our DFT code repeated the stable states in r²SCAN as single points on VASP's structures and spins, with its own PAW files and its own energies of the elements. It then searched each for a lower electronic state, with the spin free and the atoms held. The structures, the band edges, any change in a larger supercell and any hydrogen-like estimate are taken from the first calculation, so those aren't checked.", "levels_above_valence_band": {"(+1/0)": {"VASP_eV": 0.11, "dft_eV": 0.1, "difference_as_percent_of_the_gap": -0.4}, "(0/−1)": {"VASP_eV": 2.35, "dft_eV": 2.37, "difference_as_percent_of_the_gap": 0.8}}, "formation_energy_from_the_elements_in_mid_gap": {"VASP_eV": 2.21, "dft_eV": 2.17, "difference_as_percent": -1.5}, "search_by_charge": {"+1": "It found a state 0.08 eV below its first run, with a net moment of 2.0 μB.", "0": "It found no state more than 0.05 eV lower.", "−1": "It found no state more than 0.05 eV lower."}}}, "HSE06": {"method": {"name": "HSE06 supercell at one k-point, with the atoms relaxed from where r²SCAN left them after a search in PBEsol, and corrected for its size", "program": "Our DFT code, after the semilocal runs in VASP 6.6.1, with our own scripts for the search, the relaxations and the size correction", "known_error": "As it's run here, against 45 measured levels of 3d metals on a site (19 in Si or Ge), this method was 0.18 eV off on average, or 16% of the gap (101% at worst), where guessing mid-gap is 24% off. Any that it didn't find in the gap (7) count as at its edge. That missed our pass mark, since it often mistook the change from one guest to another. As it's run here, 30 levels of 3d metals were 0.18 eV from measured ones on average, or 21% of their mean depth. Any that it didn't find in the gap (5) count as at its edge. The tests of the method as it's run here weren't blind: the calculation, and our rules for which values count, were refined after results on those cases had been seen, though nothing was fitted to them."}, "values": {"host_band_gap_eV": 2.5, "stable_charges": [0], "transition_levels": []}}, "DD-RSH-CAM": {"method": {"name": "DD-RSH-CAM supercell at one k-point, with the atoms relaxed from where r²SCAN left them after a search in PBEsol, and corrected for its size", "program": "Our DFT code, after the semilocal runs in VASP 6.6.1, with our own scripts for the search, the relaxations and the size correction", "known_error": "As it's run here, against 42 measured levels of 3d metals on a site (19 in Si or Ge), this method was 0.23 eV off on average, or 19% of the gap (89% at worst), where guessing mid-gap is 24% off. Any that it didn't find in the gap (7) count as at its edge. That missed our pass mark, since it often mistook the change from one guest to another. It gave no value for 3 more. As it's run here, 27 levels of 3d metals were 0.44 eV from measured ones on average, or 51% of their mean depth. We count that as a miss. Any that it didn't find in the gap (7) count as at its edge. It gave no value for 3 more, which may be the harder ones. The tests of the method as it's run here weren't blind: the calculation, and our rules for which values count, were refined after results on those cases had been seen, though nothing was fitted to them."}, "values": {"host_band_gap_eV": 3.2, "stable_charges": [0], "transition_levels": []}}}, "formation_energy_from_the_elements_in_mid_gap": {"about": "The guest comes from its element at 0 K, and any atom that it replaces returns to its own, so no compound limits their chemical potentials. The Fermi level is in the middle of HSE06's gap, and each method has its own lowest charge there. The elements have r²SCAN's structures and magnetic orders in each method, but for weak moments and moves worth under 0.05 eV, and any change that r²SCAN found in a larger supercell is added in each. Unless it's noted otherwise, the r²SCAN and rev-vdW-DF2 values are VASP's, shifted by our DFT code's difference from it on single points in r²SCAN. The HSE06 value comes from the same code and supercells as its levels, with no dispersion forces. The rev-vdW-DF2 value comes from single points in VASP on r²SCAN's structures and spins, at each charge within 0.5 eV of the lowest in r²SCAN. HSE06's and rev-vdW-DF2's formation energies haven't been checked against measurements. HSE06's value rests on elemental Co, and a hybrid is poorly suited to a magnetic metal.", "r²SCAN": {"program": "VASP, shifted towards our DFT code", "charge": 0, "energy_eV": 2.17}, "HSE06": {"program": "our DFT code", "charge": 0, "energy_eV": 1.09, "by_charge_with_fermi_level_at_valence_band_top_eV": {"0": 1.09}}, "rev-vdW-DF2": {"program": "VASP, shifted towards our DFT code", "charge": 0, "energy_eV": 2.65}, "agreement": {"on_the_sign": "they agree", "spread_eV": 1.56, "spread_as_percent_of_the_mean_size": 79}}, "explaining_quantities": {"about": "These are for the first supercell, and the charges that came out stable, except those whose energy is only an estimate. Each functional relaxes from the last one's structure, and stops once it's predicted to gain under 8 meV more (16 in r²SCAN, after its first step), so distances may be a few hundredths of an Å off its own minimum, or still the last one's. One k-point can split bonds that should be equal, by as much as 6% for a soft centre in a narrow gap, and so a splitting of that size doesn't show a real distortion. A guest's move off its site may be false too. Orbitals are Kohn–Sham ones at the supercell's one k-point, which misses the band edges, and count from that functional's own valence-band top with no correction for the cell's charge, so they aren't transition levels. The nearest atoms needn't all be bonded.", "host_band_edges_on_r²SCAN's_structure_with_the_mean_potentials_aligned": {"r²SCAN": {"valence_band_top_eV": 0.0, "conduction_band_bottom_eV": 1.95}, "HSE06": {"valence_band_top_eV": -0.34, "conduction_band_bottom_eV": 2.16}}, "host_static_permittivity_in_r²SCAN_principal_values": [9.2, 9.2, 9.2], "r²SCAN": {"moments_and_shares": "within VASP's atomic spheres", "nearest_atoms_of_the_replaced_atom_Å": {"Se": [2.52, 2.52, 2.52, 2.52]}, "by_charge": {"+1": {"nearest_atoms_Å": {"Se": [2.39, 2.39, 2.39, 2.4]}, "guest_off_its_site_Å": 0.01, "largest_move_of_a_host_atom_Å": 0.15, "the_cell's_moment_μB": 4, "moment_on_the_guest_μB": 2.52, "highest_filled_orbital": {"eV": -0.07, "percent_on_the_guest": 5}, "lowest_empty_orbital": {"eV": -0.07, "percent_on_the_guest": 41}}, "0": {"nearest_atoms_Å": {"Se": [2.42, 2.42, 2.42, 2.43]}, "guest_off_its_site_Å": 0.01, "largest_move_of_a_host_atom_Å": 0.11, "the_cell's_moment_μB": 3, "moment_on_the_guest_μB": 2.43, "highest_filled_orbital": {"eV": -0.02, "percent_on_the_guest": 6}, "lowest_empty_orbital": {"eV": 1.89, "percent_on_the_guest": 85}}, "-1": {"nearest_atoms_Å": {"Se": [2.39, 2.42, 2.42, 2.43]}, "guest_off_its_site_Å": 0.13, "largest_move_of_a_host_atom_Å": 0.15, "the_cell's_moment_μB": 2, "moment_on_the_guest_μB": 1.87, "highest_filled_orbital": {"eV": 1.98, "percent_on_the_guest": 84}, "lowest_empty_orbital": {"eV": 2.83, "percent_on_the_guest": 1}}}}, "HSE06": {"moments_and_shares": "Hirshfeld's and Voronoi's, in our DFT code", "nearest_atoms_of_the_replaced_atom_Å": {"Se": [2.52, 2.52, 2.52, 2.52]}, "by_charge": {"0": {"nearest_atoms_Å": {"Se": [2.44, 2.44, 2.44, 2.44]}, "guest_off_its_site_Å": 0.01, "largest_move_of_a_host_atom_Å": 0.09, "the_cell's_moment_μB": 3, "moment_on_the_guest_μB": 2.62, "highest_filled_orbital": {"eV": -0.08, "percent_on_the_guest": 2}, "lowest_empty_orbital": {"eV": 3.13, "percent_on_the_guest": 57}}}}, "DD-RSH-CAM": {"moments_and_shares": "Hirshfeld's and Voronoi's, in our DFT code", "nearest_atoms_of_the_replaced_atom_Å": {"Se": [2.51, 2.51, 2.51, 2.51]}, "by_charge": {"0": {"nearest_atoms_Å": {"Se": [2.47, 2.47, 2.47, 2.47]}, "guest_off_its_site_Å": 0.0, "largest_move_of_a_host_atom_Å": 0.05, "the_cell's_moment_μB": 3, "moment_on_the_guest_μB": 2.82, "highest_filled_orbital": {"eV": -0.1, "percent_on_the_guest": 1}, "lowest_empty_orbital": {"eV": 4.05, "percent_on_the_guest": 1}}}}}, "structure": {"host": {"relaxed_in": "r²SCAN", "relaxed_by": "our DFT code", "cell": {"a": 11.404}, "sites": [["Mg", "4a", 0, 0, 0], ["Zn", "4b", 0.5, 0.5, 0.5], ["Zn", "24g", 0.0001, 0.25, 0.25], ["Se", "16e", 0.128, 0.128, 0.128], ["Se", "16e", 0.6251, 0.6251, 0.6251]], "starting_structure": "an ordered model of a disordered alloy, made by putting other elements into a structure from the Materials Project or the Crystallography Open Database and relaxing it with the learned potential PET-OMat"}, "defect_in_r²SCAN": {"supercell_vectors_Å": [[0.0, 11.404, 0.0], [-11.404, 0.0, 0.0], [0.0, 0.0, 11.404]], "the_16_nearest_atoms_from_the_guest_by_charge_Å": {"+1": [["Se", -1.36, -1.36, 1.4], ["Se", 1.37, -1.38, -1.39], ["Se", -1.38, 1.37, -1.4], ["Se", 1.37, 1.37, 1.42], ["Zn", 2.82, 2.82, -0.01], ["Zn", 2.84, 0.02, -2.83], ["Zn", -2.84, 2.82, 0.03], ["Zn", 2.82, -2.84, 0.04], ["Zn", 0.01, 2.84, -2.83], ["Zn", -0.03, -2.85, -2.82], ["Zn", -2.85, -0.03, -2.83], ["Zn", -2.84, -2.84, -0.01], ["Zn", -0.03, 2.83, 2.85], ["Zn", 2.83, -0.03, 2.85], ["Zn", -2.85, 0.02, 2.85], ["Zn", 0.02, -2.85, 2.85]], "0": [["Se", 1.39, 1.4, 1.41], ["Se", 1.4, -1.41, -1.39], ["Se", -1.41, 1.4, -1.39], ["Se", -1.4, -1.4, 1.4], ["Zn", 2.82, -0.01, -2.82], ["Zn", -0.01, 2.82, -2.82], ["Zn", 2.82, 2.82, 0.01], ["Zn", -0.02, -2.84, -2.82], ["Zn", -2.84, -0.02, -2.82], ["Zn", 2.82, -0.02, 2.84], ["Zn", 2.82, -2.84, 0.02], ["Zn", -0.02, 2.82, 2.84], ["Zn", -2.84, 2.82, 0.02], ["Zn", -2.84, -2.84, 0.0], ["Zn", 0.0, -2.84, 2.84], ["Zn", -2.84, 0.0, 2.84]], "-1": [["Se", -1.38, -1.37, 1.38], ["Se", 1.46, -1.29, -1.45], ["Se", -1.28, 1.46, -1.45], ["Se", 1.45, 1.46, 1.29], ["Zn", -2.76, -2.76, -0.05], ["Zn", 0.05, -2.76, 2.77], ["Zn", -2.77, 0.06, 2.77], ["Zn", -2.72, 0.11, -2.87], ["Zn", 0.1, -2.72, -2.87], ["Zn", 2.88, -2.72, -0.1], ["Zn", 2.88, 0.11, 2.72], ["Zn", -2.72, 2.88, -0.1], ["Zn", 0.1, 2.88, 2.73], ["Zn", 2.88, 0.05, -2.88], ["Zn", 0.05, 2.89, -2.88], ["Zn", 2.88, 2.88, -0.04]]}}}, "notes": {"on all the methods": ["Charges from +3 to −1 were calculated, in a supercell of 64 atoms whose images lie 11.4 Å apart. There, at one mean-value k-point, away from Γ, VASP relaxed 36 defect structures with PBEsol, and then, with r²SCAN, the best at each charge that the defect held. A relaxation stops, often at its first step in the second functional, once it is predicted to gain under 4 meV more in the first or 8 meV in the second (16 after its first step), and that gain is counted. One that runs out of steps may have up to 50 meV left. The size correction (after Kumagai and Oba) uses a static permittivity of 9.2. Of the structures in PBEsol, 12 began from random distortions, at charges of +1, 0 and −1. Where PBEsol left other forms near the best there, the lowest few were relaxed in r²SCAN too. That stage found no clearly lower state that is counted.", "With r²SCAN, VASP also ran the states that are stable or nearly so in a larger supercell, of 128 atoms whose images lie 16.1 Å apart, but at a charge of +1, a carrier that was held in the first cell didn't stay localised there by our test, which can be too strict. So they all keep the first cell's energies, of which that state's is less sure than usual.", "Only the nearest neighbours are listed, so longer bonds may be left out.", "Every value leaves out spin–orbit coupling, which in r²SCAN narrows the host's gap by 0.12 eV (6%).", "The host was relaxed with its symmetry kept. On a coarser k-mesh that both codes took, VASP's gap with the supercell's PAW files differs from our DFT code's in HSE06 by −0.019 eV (−0.7%), and in DD-RSH-CAM by −0.023 eV (−0.7%).", "DD-RSH-CAM's share of exact exchange comes from the electronic permittivity in r²SCAN, and wasn't made self-consistent. Fitted to the screening in the random-phase approximation on r²SCAN's bands, its inverse range is 1.22 Å⁻¹.", "The search can still miss a lower structure. In 91 settled defects of a random sample, twelve further random starting structures at each charge that they held lowered the least energy at some Fermi level by over 0.1 eV in 11, in r²SCAN's first supercell. The median of those falls was 0.4 eV (17% of the gap), and the largest 1.9 eV. Counting unstable charges too, 27 of 424 states fell by over 0.1 eV. This record's values include no such further random structures.", "To scale any error here, 0.1 eV is 4% of this crystal's gap in HSE06. The tests and other runs of ours that the methods' notes cite mostly used earlier builds of the programs."], "on r²SCAN": ["Its formation energy is below zero at every Fermi level, so either the crystal takes up this defect in bulk, or a competing phase that would limit it isn't listed.", "At a charge of +1, r²SCAN in our DFT code has a state with a net moment of 2.0 μB that lies 0.08 eV lower on the same structure. It has a carrier in a wide orbital, which that functional's narrow gap favours, so it may be false.", "Aligned by the mean electrostatic potential, HSE06's valence-band top lies 0.34 eV below r²SCAN's, and its conduction-band bottom 0.20 eV above r²SCAN's, whose gap is 1.95 eV with the supercell's settings. Unless it is said below, a deep level stays put while those edges move, so its depth changes by that edge's shift.", "Where one more hole or electron leaves the structure and the other spins much as they were, the number of such carriers that are taken to move with their band edge grows by at most one, and beyond the stable charges it doesn't fall. ", "At a charge of +1, with four unpaired electrons and 73% of the atoms' spin on one Co, it has 4 Se at 2.39 Å, where Mg had 4 Se at 2.53 Å. At a charge of 0, with three unpaired electrons and 89% of the atoms' spin on one Co, it has 4 Se at 2.42 Å, where Mg had 4 Se at 2.53 Å. At a charge of −1, with two unpaired electrons and 95% of the atoms' spin on one Co, it has 4 Se at 2.39 to 2.43 Å, where Mg had 4 Se at 2.53 Å.", "These energies put the crystal 8 meV per atom above its competing phases of other formulas, which is within the functional's error, so it is taken as level with them, which narrows the chemical potentials' range or fixes them.", "Of that relaxation, 0.08 eV is the correction for the cell's size, mostly for the ions' polarisation beyond it. The motion and its forces are only those within the cell. By the forces that set off that motion, the phonons' mean energy is 21 meV, and so the Huang–Rhys factor is 8.7. That makes the band 0.15 eV wide at half its height in the cold, and 0.24 eV at 300 K. The two states' parabolas cross 6.2 eV up, which is the classical barrier to capture without light. Any error in HSE06's gap passes into these energies. Stiff modes rule the phonons' mean energy, so the Huang–Rhys factor is a lower bound. This isn't the light of a transition within Co's own d or f shells, which wasn't calculated. In our tests of an earlier version of this method in GaN, emission peaks were 0.15 to 0.9 eV too low, or 4 to 26% of its gap.", "Where Co has a partly filled d or f shell, its levels are less sure, since r²SCAN misplaces such a shell.", "With the Fermi level less than 0.23 eV above the valence-band top, or less than 0.27 eV below the conduction-band bottom, its energy is below zero, so it would form until it had pushed the Fermi level back.", "At a charge of +3 and +2, where it isn't stable, the last carriers may be the band's own, which only so small a cell holds near the defect. The level (+1/0) lies inside r²SCAN's own valence band, and would leave the gap if it moved with that edge to HSE06's. The level (0/−1) lies inside r²SCAN's own conduction band, and would leave the gap if it moved with that edge to HSE06's. The level (+1/0) lies so near the valence-band top that the charge +1 may not be stable. HSE06 often makes so wide a gap too narrow, by a few tenths of an eV or, in the widest, by over 2 eV, so levels may lie further from one edge or both than is given, and one just inside the true gap may be missed. The edges' error also passes into the formation energies of charged states, and of those with a shallow or localised carrier.", "The chemical potentials rest on energies at 0 K in r²SCAN, by our DFT code, of the elements, the host and any competing phases, each relaxed within its symmetry and searched for lower magnetic states in small cells. Those phases were picked from lists of known and predicted crystals by earlier calculations and learned potentials' estimates, so one may have been missed. Unmeasured cells that seem to be only the host with a little of the guest weren't counted.", "The formation energy depends only on the difference between the two chemical potentials, and other pairs may give the same."], "on HSE06": ["Our DFT code then relaxed the perfect cell and five of the defect's structures in HSE06, on the same lattice. The perfect cell's atoms hardly moved. The valence-band top and the gap of 2.50 eV are HSE06's by our DFT code for the crystal's own cell, whose atoms were relaxed likewise, but on a k-mesh and with its symmetry kept. That hardly changed the gap.", "At each structure's end our DFT code searched for a lower electronic state, with the net spin free. The atoms were held in that search, so it can miss a state that is lower only once they have moved. At a charge of +3 it found a state 0.39 eV lower, with a net moment of 0.0 μB, which isn't counted, since a carrier is in a band or a wide orbital there, which gains too much by exchange with itself in so small a cell. At a charge of +1 it found a state 0.22 eV lower, with a net moment of 2.0 μB, which isn't counted, since a carrier is in a band or a wide orbital there, which gains too much by exchange with itself in so small a cell.", "The defect is neutral at every Fermi level, with no level found in the gap. No positive state was found to be stable in the gap (though the crossing (+1/0) lies only 0.43 eV inside the valence band). No negative state was found to be stable in the gap (though the crossing (0/−1) lies only 0.11 eV inside the conduction band).", "At a charge of 0, with three unpaired electrons and 87% of the atoms' spin on one Co, it has 4 Se at 2.44 Å, where Mg had 4 Se at 2.53 Å.", "In HSE06 some of the charge is in a band at a charge of +2, so that state is left out.", "The defect's own relaxation in HSE06 gained 0.06 eV at +3, 0.02 eV at +1, 0.01 eV at 0 and 0.01 eV at −1.", "Where Co has a partly filled d or f shell, its levels are less sure, since its starting structures and spins come from semilocal functionals, and a hybrid too can misplace such a shell.", "HSE06 often makes so wide a gap too narrow, by a few tenths of an eV or, in the widest, by over 2 eV, so levels may lie further from one edge or both than is given, and one just inside the true gap may be missed."], "on DD-RSH-CAM": ["Our DFT code then relaxed the perfect cell and seven of the defect's structures in DD-RSH-CAM, on the same lattice. The perfect cell's atoms moved by up to 0.01 Å, which gained 0.02 eV, and the defect's structures were given the same moves beforehand. The valence-band top and the gap of 3.20 eV are DD-RSH-CAM's by our DFT code for the crystal's own cell, whose atoms were relaxed likewise, but on a k-mesh and with its symmetry kept. That hardly changed the gap. DD-RSH-CAM's share of exact exchange falls from 100% at short range to 16% at long range, which is the inverse of the crystal's electronic permittivity, and is half way between at 0.4 Å.", "At each structure's end our DFT code searched for a lower electronic state, with the net spin free. The atoms were held in that search, so it can miss a state that is lower only once they have moved. For the states that count it found none more than 0.03 eV lower.", "The defect is neutral at every Fermi level, with no level found in the gap. No positive state was found to be stable in the gap. No negative state was found to be stable in the gap.", "That puts (+1/0) 2.39 eV and (0/−1) 0.15 eV below HSE06's conduction-band bottom.", "At a charge of 0, with three unpaired electrons and 94% of the atoms' spin on one Co, it has 4 Se at 2.47 Å, where Mg had 4 Se at 2.52 Å.", "In DD-RSH-CAM some of the charge is in a band at a charge of +3, +2 and +1, so those are left out.", "The defect's own relaxation in DD-RSH-CAM gained 0.06 eV at 0 and 0.05 eV at −1.", "Where Co has a partly filled d or f shell, its levels are less sure, since its starting structures and spins come from semilocal functionals, and a hybrid too can misplace such a shell.", "These further numbers aren't settled. A state at a charge of +1 isn't counted, since some of the charge is in a band. If it is counted, then by DD-RSH-CAM's own states, at +3, +2, +1, 0 and −1, (+1/0) lies 0.02 eV above the valence-band top. The energy of so spread a hole depends on the cell. At its one k-point, the perfect crystal's highest filled level lies 0.13 eV below the valence-band top, and the hole gains up to 0.26 eV by exchange with itself."]}, "run_times": ["HSE06 single point, with a search for lower states, in our DFT code (64 atoms): 665 s on 8 vCPUs (Intel Xeon).", "HSE06 relaxation, with a search for lower states, in our DFT code, 6 runs (64 atoms): 282 to 6,900 s each on 8 vCPUs (AMD EPYC, Intel Xeon).", "HSE06 band edges of the host in our DFT code, 2 runs (16 atoms): 51 to 56 s each on 16 vCPUs (AMD EPYC, Intel Xeon).", "HSE06 relaxation of the host's own cell in our DFT code (16 atoms): 105 s on 8 vCPUs (Intel Xeon).", "DD-RSH-CAM single point, with a search for lower states, in our DFT code (64 atoms): 967 s on 8 vCPUs (Intel Xeon).", "DD-RSH-CAM relaxation, with a search for lower states, in our DFT code, 8 runs (64 atoms): 1,434 to 11,864 s each on 8 vCPUs (Intel Xeon).", "DD-RSH-CAM band edges of the host in our DFT code, 2 runs (16 atoms): 73 to 107 s each on 16 vCPUs (AMD EPYC).", "DD-RSH-CAM relaxation of the host's own cell in our DFT code (16 atoms): 224 s on 8 vCPUs (Intel Xeon).", "HSE06 single point of a reference in our DFT code, 2 runs (2 atoms): 15 to 239 s each on 8 vCPUs (AMD EPYC).", "r²SCAN single point, with a search for lower states, in our DFT code, 4 runs (64 atoms): 223 to 538 s each on 8 vCPUs (Intel Xeon).", "r²SCAN single point of a reference in our DFT code, 2 runs (2 atoms): 3 to 28 s each on 8 vCPUs (AMD EPYC)."]}